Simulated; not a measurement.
{"formula": "SrWO4", "space_group": "I4_1/a", "property": "relaxed structure and ground state", "method": {"name": "HSEsol", "program": "dft", "in_general": "The crystal is relaxed with density functional theory in a plane-wave PAW code, using HSEsol, a hybrid of PBEsol with a quarter of exact exchange at short range, with spin. DFT starts from a learned potential's guess (PET-MAD or PET-OMat) where that lies near the starting structure, and from the starting structure too where the guess goes far. A few collinear magnetic orders are tried wherever a moment survives, and the relaxation keeps the starting symmetry unless such an order lowers it. All this is at 0 K, for perfectly ordered crystals, without zero-point energy, spin–orbit coupling, a Hubbard U or long-range dispersion forces. Here r²SCAN relaxes each crystal first and searches its magnetic orders. HSEsol then relaxes it again on a coarser k-mesh, and its energy is corrected to the usual mesh by the change that r²SCAN shows between the two. In HSE06, where we tested it, that leaves an error of about 2 meV per atom in an insulator, and up to 20 in a metal. Where both functionals give a crystal no moments and a gap of over 0.15 eV, and r²SCAN shows that the coarser mesh displaces its structure, that is corrected in the same way.", "caveats": ["HSEsol keeps HSE06's screening length, which HSE06's authors chose partly by its agreement with 13 solids' measured band gaps, and this crystal may have been among them."]}, "structure": {"origin_choice": 2, "cell": {"a": 5.387, "c": 11.773}, "sites": [["Sr", "4a", 0, 0.25, 0.125], ["W", "4b", 0, 0.25, 0.625], ["O", "16f", 0.143, 0.016, 0.7082]], "relaxed_in": "HSEsol", "starting_structure": "a calculated one from the Materials Project", "before_relaxation": {"space_group": "I4_1/a", "origin_choice": 2, "cell": {"a": 5.44, "c": 11.94}, "sites": [["Sr", "4a", 0, 0.25, 0.125], ["W", "4b", 0, 0.25, 0.625], ["O", "16f", 0.1422, 0.0144, 0.708]]}}, "values": {"volume_Å3_per_atom": 14.24, "density_g_per_cm3": 6.52, "formation_energy_eV_per_atom": -2.733, "band_gap_eV": 6.15, "least_direct_gap_eV": 6.15, "magnetic_order": "none"}, "notes_on_the_results": {"notes": ["Relaxed SrWO₄: space group I4_1/a, 12 atoms in the primitive cell, 14.24 Å³ per atom, 6.52 g/cm³", "Neighbours: Sr has 8 O (4 at 2.55 and 4 at 2.59 Å) [SrO₈ triangular dodecahedron]. W has 4 O at 1.77 Å [WO₄ tetrahedron]. O has 1 W at 1.77 Å and 2 Sr at 2.55 and 2.59 Å. The shortest Sr–W distance is 3.81 Å, Sr–Sr 3.99 Å and W–W 3.99 Å.", "Formation energy: −2.733 eV per atom, from fcc Sr (space group Fm-3m, ferromagnetic in the lowest state that our search found in HSEsol, unlike the real metal), bcc W (space group Im-3m) and O₂ molecules.", "Magnetism: no moments.", "r²SCAN had relaxed the crystal to 14.66 Å³ per atom.", "Band gap (HSEsol): 6.15 eV, direct, at Γ. On this structure r²SCAN's gap is 5.09 eV, and direct."]}, "run_times": {"this_calculation": ["r²SCAN single point, 4 runs (12 atoms): from 3 s (16 k-points) to 6 s (245 k-points) on 4 vCPUs (AMD EPYC), summing to 20 s.", "r²SCAN relaxation (12 atoms, 75 k-points, 5 steps): 6 s on 4 vCPUs (AMD EPYC).", "HSEsol relaxation (12 atoms, 16 k-points, 6 steps): 69 s on 16 vCPUs (Intel Xeon).", "r²SCAN single point with band energies, 2 runs (12 atoms, 75 k-points): 4 s (bands at 3 k-points) and 8 s (bands at 80 k-points) on 4 vCPUs (AMD EPYC).", "HSEsol single point with band energies (12 atoms, 32 k-points, bands at 1 k-point): 40 s on 16 vCPUs (Intel Xeon).", "Together these used 32 vCPU-minutes."]}}